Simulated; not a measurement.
{"formula": "SnO", "space_group": "P4/nmm", "property": "a dopant's or impurity's charge states, levels and formation energy", "of": {"defect": "Cr on Sn's site"}, "series": ["Guests on Sn's site in SnO (P4/nmm)", "Cr on Sn's site in different crystals"], "results": {"r²SCAN+rVV10": {"method": {"name": "r²SCAN+rVV10 supercell at one k-point, searched from several starting structures in PBEsol, corrected for its size, and set against HSE06's band edges, with the energies of the states that are stable or nearly so from a larger supercell of 100 atoms at four k-points", "program": "VASP 6.6.1 for the supercells and the alignment of the band edges, and our DFT code for the host's permittivities, gap in HSE06 and competing phases, with our own scripts for the search, the relaxations and the size correction", "known_error": "As it's run here, against 45 measured levels of 3d metals on a site (19 in Si or Ge), this method was 0.21 eV off on average, or 17% of the gap (101% at worst), and mostly too high, where guessing mid-gap is 24% off. Any that it didn't find in the gap (8) count as at its edge. That missed our pass mark, since it often mistook the change from one guest to another. As it's run here, 30 levels of 3d metals were 0.19 eV from measured ones on average, or 22% of their mean depth, and mostly too high. Any that it didn't find in the gap (1) count as at its edge. For impurities of all sorts it missed our pass mark in Ge, since it lacked over a fifth of the levels and it often mistook the change from one guest to another: 29 levels were 24% of the gap off on average, and mostly too high. The tests of the method as it's run here weren't blind: the calculation, and our rules for which values count, were refined after results on those cases had been seen, though nothing was fitted to them. With earlier builds and no larger supercell, a blind test passed our mark on 28 levels of Ti to Cu, nearly all in tetrahedral semiconductors, whose depths were 0.18 eV from measured ones on average (21% of the mean depth), though both in gaps of over 3.5 eV were 0.8 eV too high. Formation energies were checked only for 8 interstitial 3d metals in Si, and were 0.43 eV (16%) from measured ones on average, and mostly too low.", "formation_energies": "They are VASP's, all raised by 0.02 eV, which is our DFT code's difference from it on single points at a charge of 0, each with its own elements. That is because VASP's PAW files here are lighter."}, "values": {"host_band_gap_in_HSE06_eV": 0.27, "stable_charges": [0], "transition_levels": [], "formation_energy_with_fermi_level_at_valence_band_top_eV": {"0": 1.43}, "formation_energy_with_fermi_level_in_mid_gap_eV": 1.43, "growth_for_these_energies": {"favours_the_defect": "most", "chemical_potentials_from_elements_at_0_K_eV": {"Cr": -1.87, "Sn": 0.0}, "in_equilibrium_with": ["the phases into which the crystal would decompose, in its place", "elemental Sn", "solid SnO₂ from the Materials Project", "solid Cr₂O₃ from the Materials Project"]}, "unpaired_electrons": {"0": 4}}, "bader_charges": {"method": "Bader's partition of r²SCAN+rVV10's density in our DFT code, on VASP's structures and spins, in units of e. They are usually much smaller than formal charges.", "by_the_cell's_charge": {"0": {"guest": 1.37, "atom_that_it_replaces": 1.33, "nearest_neighbours": [{"element": "O", "count": 4, "mean_charge": -1.34, "in_the_perfect_crystal": -1.33}]}}}, "second_code": {"method": "Our DFT code repeated the stable states in r²SCAN+rVV10 as single points on VASP's structures and spins, with its own PAW files and its own energies of the elements. It then searched each for a lower electronic state, with the spin free and the atoms held. The structures, the band edges, any change in a larger supercell and any hydrogen-like estimate are taken from the first calculation, so those aren't checked.", "formation_energy_from_the_elements_in_mid_gap": {"VASP_eV": -0.46, "dft_eV": -0.44, "difference_as_percent": 5.0}, "search_by_charge": {"0": "It found no state more than 0.05 eV lower."}}}, "HSE06": {"method": {"name": "HSE06 supercell at one k-point, with the atoms relaxed from where r²SCAN+rVV10 left them after a search in PBEsol, and corrected for its size, with r²SCAN+rVV10's changes of energy in a larger supercell of 100 atoms at four k-points", "program": "Our DFT code, after the semilocal runs in VASP 6.6.1, with our own scripts for the search, the relaxations and the size correction", "known_error": "As it's run here, against 45 measured levels of 3d metals on a site (19 in Si or Ge), this method was 0.18 eV off on average, or 16% of the gap (101% at worst), where guessing mid-gap is 24% off. Any that it didn't find in the gap (7) count as at its edge. That missed our pass mark, since it often mistook the change from one guest to another. As it's run here, 30 levels of 3d metals were 0.18 eV from measured ones on average, or 21% of their mean depth. Any that it didn't find in the gap (5) count as at its edge. For impurities of all sorts it missed our pass mark in Ge, since it lacked over a fifth of the levels and it often mistook the change from one guest to another: 30 levels were 24% of the gap off on average, and mostly too high. The tests of the method as it's run here weren't blind: the calculation, and our rules for which values count, were refined after results on those cases had been seen, though nothing was fitted to them."}, "values": {"host_band_gap_eV": 0.33, "stable_charges": [0], "transition_levels": []}}, "DD-RSH-CAM": {"method": {"name": "DD-RSH-CAM supercell at one k-point, with the atoms relaxed from where r²SCAN+rVV10 left them after a search in PBEsol, and corrected for its size, with r²SCAN+rVV10's changes of energy in a larger supercell of 100 atoms at four k-points", "program": "Our DFT code, after the semilocal runs in VASP 6.6.1, with our own scripts for the search, the relaxations and the size correction", "known_error": "As it's run here, against 42 measured levels of 3d metals on a site (19 in Si or Ge), this method was 0.23 eV off on average, or 19% of the gap (89% at worst), where guessing mid-gap is 24% off. Any that it didn't find in the gap (7) count as at its edge. That missed our pass mark, since it often mistook the change from one guest to another. It gave no value for 3 more. As it's run here, 27 levels of 3d metals were 0.44 eV from measured ones on average, or 51% of their mean depth. We count that as a miss. Any that it didn't find in the gap (7) count as at its edge. It gave no value for 3 more, which may be the harder ones. For impurities of all sorts it missed our pass mark in Ge, since it lacked over a fifth of the levels and it often mistook the change from one guest to another: 30 levels were 23% of the gap off on average, and mostly too high. The tests of the method as it's run here weren't blind: the calculation, and our rules for which values count, were refined after results on those cases had been seen, though nothing was fitted to them."}, "values": {"host_band_gap_eV": 0.56, "stable_charges": [0], "transition_levels": []}}}, "agreement": "The functionals r²SCAN+rVV10, HSE06 and DD-RSH-CAM agree that this defect stays neutral, with no donor or acceptor level. These results aren't independent: the hybrids start from r²SCAN+rVV10's structures and spins, or from each other's, and try no other charge, and r²SCAN+rVV10 takes HSE06's band edges.", "formation_energy_from_the_elements_in_mid_gap": {"about": "The guest comes from its element at 0 K, and any atom that it replaces returns to its own, so no compound limits their chemical potentials. The Fermi level is in the middle of HSE06's gap, and each method has its own lowest charge there. The elements have r²SCAN's structures and magnetic orders in each method, but for weak moments and moves worth under 0.05 eV, and any change that r²SCAN found in a larger supercell is added in each. Unless it's noted otherwise, the r²SCAN and rev-vdW-DF2 values are VASP's, shifted by our DFT code's difference from it on single points in r²SCAN. The HSE06 value comes from the same code and supercells as its levels, with no dispersion forces. The rev-vdW-DF2 value comes from single points in VASP on r²SCAN's structures and spins, at each charge within 0.5 eV of the lowest in r²SCAN. HSE06's and rev-vdW-DF2's formation energies haven't been checked against measurements. HSE06's value rests on elemental Cr, and a hybrid is poorly suited to a magnetic metal.", "r²SCAN+rVV10": {"program": "VASP, shifted towards our DFT code", "charge": 0, "energy_eV": -0.44}, "HSE06": {"program": "our DFT code", "charge": 0, "energy_eV": -1.16, "by_charge_with_fermi_level_at_valence_band_top_eV": {"0": -1.16}}, "rev-vdW-DF2": {"program": "VASP, shifted towards our DFT code", "charge": 0, "energy_eV": 0.25}, "agreement": {"on_the_sign": "they disagree", "spread_eV": 1.41, "spread_as_percent_of_the_mean_size": 229}}, "explaining_quantities": {"about": "These are for the first supercell, and the charges that came out stable, except those whose energy is only an estimate. Each functional relaxes from the last one's structure, and stops once it's predicted to gain under 8 meV more (16 in r²SCAN, after its first step), so distances may be a few hundredths of an Å off its own minimum, or still the last one's. One k-point can split bonds that should be equal, by as much as 6% for a soft centre in a narrow gap, and so a splitting of that size doesn't show a real distortion. A guest's move off its site may be false too. Orbitals are Kohn–Sham ones at the supercell's one k-point, which misses the band edges, and count from that functional's own valence-band top with no correction for the cell's charge, so they aren't transition levels. The nearest atoms needn't all be bonded.", "host_band_edges_on_r²SCAN+rVV10's_structure_with_the_mean_potentials_aligned": {"r²SCAN+rVV10": {"valence_band_top_eV": 0.0, "conduction_band_bottom_eV": 0.03}, "HSE06": {"valence_band_top_eV": -0.16, "conduction_band_bottom_eV": 0.11}}, "host_static_permittivity_in_r²SCAN_principal_values": [12.6, 22.2, 22.2], "r²SCAN+rVV10": {"moments_and_shares": "within VASP's atomic spheres", "nearest_atoms_of_the_replaced_atom_Å": {"O": [2.22, 2.22, 2.22, 2.22]}, "by_charge": {"0": {"nearest_atoms_Å": {"O": [1.98, 1.98, 1.98, 1.98]}, "guest_off_its_site_Å": 0.71, "largest_move_of_a_host_atom_Å": 0.05, "the_cell's_moment_μB": 4, "moment_on_the_guest_μB": 3.19, "highest_filled_orbital": {"eV": -0.24, "percent_on_the_guest": 12}, "lowest_empty_orbital": {"eV": 0.94, "percent_on_the_guest": 6}}}}, "HSE06": {"moments_and_shares": "Hirshfeld's and Voronoi's, in our DFT code", "nearest_atoms_of_the_replaced_atom_Å": {"O": [2.21, 2.21, 2.21, 2.21]}, "by_charge": {"0": {"nearest_atoms_Å": {"O": [1.99, 1.99, 1.99, 1.99]}, "guest_off_its_site_Å": 0.73, "largest_move_of_a_host_atom_Å": 0.06, "the_cell's_moment_μB": 4, "moment_on_the_guest_μB": 3.62, "highest_filled_orbital": {"eV": -0.33, "percent_on_the_guest": 2}, "lowest_empty_orbital": {"eV": 1.35, "percent_on_the_guest": 6}}}}, "DD-RSH-CAM": {"moments_and_shares": "Hirshfeld's and Voronoi's, in our DFT code", "nearest_atoms_of_the_replaced_atom_Å": {"O": [2.2, 2.2, 2.2, 2.2]}, "by_charge": {"0": {"nearest_atoms_Å": {"O": [2.0, 2.0, 2.0, 2.0]}, "guest_off_its_site_Å": 0.73, "largest_move_of_a_host_atom_Å": 0.08, "the_cell's_moment_μB": 4, "moment_on_the_guest_μB": 3.69, "highest_filled_orbital": {"eV": -0.33, "percent_on_the_guest": 1}, "lowest_empty_orbital": {"eV": 1.59, "percent_on_the_guest": 5}}}}}, "structure": {"host": {"relaxed_in": "r²SCAN+rVV10", "relaxed_by": "our DFT code", "origin_choice": 2, "cell": {"a": 3.795, "c": 4.767}, "sites": [["Sn", "2c", 0.25, 0.25, 0.2403], ["O", "2a", 0.75, 0.25, 0]], "starting_structure": "a measured one from the Crystallography Open Database"}, "defect_in_r²SCAN+rVV10": {"supercell_vectors_Å": [[7.589, -3.795, 4.767], [3.795, 7.589, -4.767], [-3.795, 7.589, 4.767]], "the_16_nearest_atoms_from_the_guest_by_charge_Å": {"0": [["O", 1.92, 0.0, -0.47], ["O", 0.0, 1.92, -0.47], ["O", 0.0, -1.93, -0.47], ["O", -1.93, 0.0, -0.46], ["Sn", 1.92, 1.93, -1.61], ["Sn", 1.93, -1.93, -1.61], ["Sn", -1.94, 1.93, -1.6], ["Sn", -1.94, -1.93, -1.59], ["Sn", 3.76, 0.0, 0.72], ["Sn", 0.0, -3.77, 0.71], ["Sn", 0.0, 3.77, 0.7], ["Sn", -3.79, 0.01, 0.71], ["Sn", -0.02, -0.02, -4.08], ["Sn", 1.86, 1.86, 3.15], ["Sn", 1.87, -1.88, 3.17], ["Sn", -1.9, -1.87, 3.17]]}}}, "notes": {"on all the methods": ["Charges from +4 to −2 were calculated, in a supercell of 48 atoms whose images lie 9.7 Å apart. There, at one mean-value k-point, away from Γ, VASP relaxed 36 defect structures with PBEsol, and then, with r²SCAN+rVV10, the best at each charge that the defect held. A relaxation stops, often at its first step in the second functional, once it is predicted to gain under 4 meV more in the first or 8 meV in the second (16 after its first step), and that gain is counted. One that runs out of steps may have up to 50 meV left. The size correction (after Kumagai and Oba) uses a static permittivity of 13 to 22 by axis. That permittivity may not be converged. Of the structures in PBEsol, 4 began from random distortions, at a charge of 0. Where PBEsol left other forms near the best there, the lowest few were relaxed in r²SCAN+rVV10 too. That stage found no clearly lower state that is counted. Its best at −2 was so far from stable in PBEsol that it was taken no further.", "Only the nearest neighbours are listed, so longer bonds may be left out.", "Every value leaves out spin–orbit coupling.", "The host was relaxed with its symmetry kept. On a coarser k-mesh that both codes took, VASP's gap with the supercell's PAW files differs from our DFT code's in HSE06 by +0.017 eV (+6.2%), and in DD-RSH-CAM by +0.030 eV (+8.4%).", "DD-RSH-CAM's share of exact exchange comes from the electronic permittivity in r²SCAN, and wasn't made self-consistent. Fitted to the screening in the random-phase approximation on r²SCAN's bands, its inverse range is 1.30 Å⁻¹.", "The search can still miss a lower structure. In 91 settled defects of a random sample, twelve further random starting structures at each charge that they held lowered the least energy at some Fermi level by over 0.1 eV in 11, in r²SCAN's first supercell. The median of those falls was 0.4 eV (17% of the gap), and the largest 1.9 eV. Counting unstable charges too, 27 of 424 states fell by over 0.1 eV. This record's values include no such further random structures.", "To scale any error here, 0.1 eV is 37% of this crystal's gap in HSE06. The tests and other runs of ours that the methods' notes cite mostly used earlier builds of the programs."], "on r²SCAN+rVV10": ["Aligned by the mean electrostatic potential, HSE06's valence-band top lies 0.16 eV below r²SCAN+rVV10's, and its conduction-band bottom 0.08 eV above r²SCAN+rVV10's, whose gap is 0.03 eV with the supercell's settings. Since its bands meet or nearly do, r²SCAN+rVV10's edges needn't be the same states as HSE06's, so whatever rests on them is rough. Unless it is said below, a deep level stays put while those edges move, so its depth changes by that edge's shift.", "With r²SCAN+rVV10, VASP also relaxed the states that are stable or nearly so in a larger supercell, of 100 atoms whose images lie 12.3 Å apart, and corrected them likewise. That changed their energies by +0.05 eV at 0. In that cell they and the perfect crystal were last relaxed with four k-points in place of one, which by itself changed their energies by up to 0.02 eV. The results include those changes, while the structures are the first cell's. Any other charge takes the change of the nearest one that was repeated. Counting from the valence-band top, the first cell alone gave no level in the gap.", "The defect is neutral at every Fermi level, with no level in the gap.", "At a charge of 0, with four unpaired electrons and 94% of the atoms' spin on one Cr, it has 4 O at 1.98 Å, where Sn had 4 O at 2.22 Å, and lies 0.7 Å off the site.", "These energies put the crystal 40 meV per atom above its competing phases of other formulas, so it is taken as level with them, which narrows the chemical potentials' range or fixes them.", "Where Cr has a partly filled d or f shell, its levels are less sure, since r²SCAN misplaces such a shell.", "No formation energy is given at a charge of +2, where the spin that lay lowest in PBEsol had some of its charge in a band, so that the one that was kept may be an excited state.", "O₂ is taken as no richer than at 1000 K and 1 bar, and all else is at 0 K.", "The chemical potentials rest on energies at 0 K in r²SCAN+rVV10, by our DFT code, of the elements, the host and any competing phases, each relaxed within its symmetry and searched for lower magnetic states in small cells. Those phases were picked from lists of known and predicted crystals by earlier calculations and learned potentials' estimates, so one may have been missed. Unmeasured cells that seem to be only the host with a little of the guest weren't counted."], "on HSE06": ["Our DFT code then relaxed the perfect cell and three of the defect's structures in HSE06, on the same lattice but without dispersion forces. The perfect cell's atoms moved by up to 0.02 Å, which gained 0.05 eV, and the defect's structures were given the same moves beforehand. The valence-band top and the gap of 0.33 eV are HSE06's by our DFT code for the crystal's own cell, whose atoms were relaxed likewise, but on a k-mesh and with its symmetry kept. That widened the gap by 0.06 eV.", "At each structure's end our DFT code searched for a lower electronic state, with the net spin free. The atoms were held in that search, so it can miss a state that is lower only once they have moved. For the states that count it found none more than 0.03 eV lower.", "With r²SCAN+rVV10, VASP also relaxed the states that are stable or nearly so in a larger supercell, of 100 atoms whose images lie 12.3 Å apart, and corrected them likewise. That changed their energies by +0.05 eV at 0. In that cell they and the perfect crystal were last relaxed with four k-points in place of one, which by itself changed their energies by up to 0.02 eV. HSE06 wasn't run in that cell, and its energies at those charges are given the same changes. Any other charge takes the change of the nearest one that was repeated.", "The defect is neutral at every Fermi level, with no level found in the gap. No positive state was found to be stable in the gap. No negative state was found to be stable in the gap.", "Counting from the valence-band top, the study from r²SCAN+rVV10's energies, in HSE06's gap of 0.27 eV on r²SCAN's structure, has no level in the gap.", "At a charge of 0, with four unpaired electrons and 91% of the atoms' spin on one Cr, it has 4 O at 1.99 Å, where Sn had 4 O at 2.21 Å, and lies 0.7 Å off the site.", "In HSE06 some of the charge is in a band at a charge of +2, so that state is left out.", "The defect's own relaxation in HSE06 gained 0.01 eV at 0.", "Where Cr has a partly filled d or f shell, its levels are less sure, since its starting structures and spins come from semilocal functionals, and a hybrid too can misplace such a shell."], "on DD-RSH-CAM": ["Our DFT code then relaxed the perfect cell and three of the defect's structures in DD-RSH-CAM, on the same lattice but without dispersion forces. The perfect cell's atoms moved by up to 0.03 Å, which gained 0.26 eV, and the defect's structures were given the same moves beforehand. The valence-band top and the gap of 0.56 eV are DD-RSH-CAM's by our DFT code for the crystal's own cell, whose atoms were relaxed likewise, but on a k-mesh and with its symmetry kept. That widened the gap by 0.20 eV. DD-RSH-CAM's share of exact exchange falls from 100% at short range to 13% at long range, which is the inverse of the crystal's electronic permittivity, and is half way between at 0.4 Å.", "At each structure's end our DFT code searched for a lower electronic state, with the net spin free. The atoms were held in that search, so it can miss a state that is lower only once they have moved. For the states that count it found none more than 0.03 eV lower.", "With r²SCAN+rVV10, VASP also relaxed the states that are stable or nearly so in a larger supercell, of 100 atoms whose images lie 12.3 Å apart, and corrected them likewise. That changed their energies by +0.05 eV at 0. In that cell they and the perfect crystal were last relaxed with four k-points in place of one, which by itself changed their energies by up to 0.02 eV. DD-RSH-CAM wasn't run in that cell, and its energies at those charges are given the same changes. Any other charge takes the change of the nearest one that was repeated.", "The defect is neutral at every Fermi level, with no level found in the gap. No positive state was found to be stable in the gap. No negative state was found to be stable in the gap.", "Counting from the valence-band top, the study from r²SCAN+rVV10's energies, in HSE06's gap of 0.3 eV, has no level in the gap.", "At a charge of 0, with four unpaired electrons and 92% of the atoms' spin on one Cr, it has 4 O at 2.00 Å, where Sn had 4 O at 2.20 Å, and lies 0.7 Å off the site.", "In DD-RSH-CAM some of the charge is in a band at a charge of +2, so that state is left out.", "The defect's own relaxation in DD-RSH-CAM gained 0.03 eV at 0.", "Where Cr has a partly filled d or f shell, its levels are less sure, since its starting structures and spins come from semilocal functionals, and a hybrid too can misplace such a shell.", "In our tests on oxides of Zn, Cd or main-group metals, DD-RSH-CAM's gap was usually wider than the measured one, in nine of them by 0.7 eV on average. So this gap may be too wide, and levels may lie nearer one edge or both than is given."]}, "run_times": ["HSE06 single point, with a search for lower states, in our DFT code (48 atoms): 163 s on 8 vCPUs (AMD EPYC).", "HSE06 relaxation, with a search for lower states, in our DFT code, 4 runs (48 atoms): 127 to 953 s each on 8 vCPUs (AMD EPYC, Intel Xeon).", "HSE06 band edges of the host in our DFT code (4 atoms): 5 s on 16 vCPUs (AMD EPYC).", "HSE06 relaxation of the host's own cell in our DFT code (4 atoms): 30 s on 8 vCPUs (Intel Xeon).", "HSE06 band edges of the host in our DFT code (4 atoms): 15 s on 8 vCPUs (AMD EPYC).", "DD-RSH-CAM single point, with a search for lower states, in our DFT code (48 atoms): 249 s on 8 vCPUs (AMD EPYC).", "DD-RSH-CAM relaxation, with a search for lower states, in our DFT code, 4 runs (48 atoms): 233 to 1,578 s each on 8 vCPUs (AMD EPYC, Intel Xeon).", "DD-RSH-CAM band edges of the host in our DFT code (4 atoms): 12 s on 16 vCPUs (AMD EPYC).", "DD-RSH-CAM relaxation of the host's own cell in our DFT code (4 atoms): 20 s on 8 vCPUs (AMD EPYC).", "DD-RSH-CAM band edges of the host in our DFT code (4 atoms): 45 s on 8 vCPUs (Intel Xeon).", "HSE06 single point of a reference in our DFT code, 2 runs (2 atoms): 22 to 29 s each on 8 vCPUs (AMD EPYC).", "r²SCAN+rVV10 single point, with a search for lower states, in our DFT code, 2 runs (48 atoms): 29 to 55 s each on 8 vCPUs (AMD EPYC).", "r²SCAN+rVV10 single point of a reference in our DFT code, 2 runs (2 atoms): 4 to 22 s each on 8 vCPUs (Intel Xeon)."]}